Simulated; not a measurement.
{"formula": "Ba3W2O9", "space_group": "R-3c", "property": "dielectric response", "method": {"name": "r²SCAN perturbation theory, at 0 K", "program": "dft", "known_error": "In our tests against measurements, in r²SCAN, electronic permittivities under 5, in transition metals' compounds, were typically 10% off (4 crystals), and static ones under 20 were 4% off (85, mostly measured at room temperature)."}, "notes": ["The indices and the reflectance, at normal incidence, hold well below the gap and above the vibrations, and the polarisability is by Clausius and Mossotti's relation. A single permittivity is a mean over directions, and the single index and the reflectance follow from the mean electronic permittivity. The principal indices are listed lowest first, and the birefringence is their spread.", "Tensors have x along a and y in the plane of a and b, and a Born tensor is that of the atom at its site's listed position, with a row for each direction of the field. An element's sites are numbered in the structure's order.", "The listed frequencies are harmonic, at Γ and transverse, with each degenerate set given once. Stability away from Γ wasn't calculated.", "The values leave out spin–orbit coupling.", "The remaining notes are on the crystal's structure and ground state.", "In a wide-gap oxide of Ti, V, Nb, Ta, Mo or W, the gap in r²SCAN is typically 0 to 15% below the measured edge of absorption, by our tests."], "values": {"static_permittivity": 17.5, "electronic_permittivity": 3.91, "ionic_permittivity": 13.6, "refractive_index": 1.98, "principal_refractive_indices": [1.96, 1.986, 1.986], "birefringence": 0.027, "reflectance_below_the_gap": 0.108, "electronic_polarisability_Å3_per_formula_unit": 24.5, "static_permittivity_tensor": [[17.2, 0, 0], [0, 17.2, 0], [0, 0, 18.2]], "electronic_permittivity_tensor": [[3.95, 0, 0], [0, 3.95, 0], [0, 0, 3.84]], "born_charges_e": [{"site": "Ba", "mean": 2.93, "tensor": [[3.2, 0, 0], [0, 3.0, -0.02], [0, -0.27, 2.59]]}, {"site": "W", "mean": 5.09, "tensor": [[4.92, 0.03, 0], [-0.03, 4.92, 0], [0, 0, 5.42]]}, {"site": "O1", "mean": -2.27, "tensor": [[-2.64, 0, 0], [0, -1.53, 0.03], [0, 0.04, -2.65]]}, {"site": "O2", "mean": -2.02, "tensor": [[-1.75, 0.7, -0.3], [0.76, -2.54, 0.55], [-0.54, 0.94, -1.78]]}], "infrared_active_frequencies_cm-1": [61, 69, 75, 93, 111, 124, 150, 155, 225, 247, 316, 325, 342, 384, 488, 490, 507, 748, 784, 831], "permittivity_that_each_adds": [2.56, 0.01, 0.0, 0.79, 6.91, 0.08, 0.0, 0.0, 0.0, 0.15, 0.84, 0.26, 0.23, 0.71, 0.04, 0.0, 0.53, 0.44, 0.05, 0.05], "other_optical_frequencies_cm-1": [57, 64, 64, 67, 89, 96, 101, 109, 111, 125, 132, 180, 190, 207, 219, 222, 226, 254, 314, 319, 340, 382, 386, 411, 484, 499, 525, 574, 587, 735, 770, 834, 860, 866], "highest_polar_longitudinal_frequency_cm-1": 854}, "structure": {"cell": {"a": 10.159, "c": 13.996}, "sites": [["Ba", "18e", 0.3291, 0, 0.25], ["W", "12c", 0, 0, 0.145], ["O", "18e", 0.8549, 0, 0.25], ["O", "36f", -0.0014, 0.1604, 0.0896]], "relaxed_in": "r²SCAN", "starting_structure": "a measured one from the Crystallography Open Database"}, "ground_state": {"method": "r²SCAN", "program": "dft", "energy_above_hull_meV_per_atom": 0, "magnetic_order": "none"}, "notes_on_the_results": {"notes": ["Of the 13.6 that the ions add to the mean permittivity, 6.91 comes from the vibration at 111 cm⁻¹ (kinetic energy 55% Ba, 26% W and 19% O) and 2.56 from that at 61 cm⁻¹ (62% Ba and 31% W). The polar vibrations' mean frequency, weighted by what each adds and taken over inverse squares, is 100 cm⁻¹.", "The lowest optical vibration's kinetic energy is 88% Ba, and the highest one's 98% O.", "The structure's symmetry forbids piezoelectricity."]}, "run_times": {"this_property": ["r²SCAN DFPT Γ-point phonons, permittivity and Born charges with their ground state (28 atoms, 3×3×3 k-mesh, 4×4×4 k-mesh for the field's response in a reduced basis): 4.2 min on 16 vCPUs (AMD EPYC)."]}}